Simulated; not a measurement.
{"formula": "Ag2HgSiTeS3", "space_group": "Cm", "property": "refractive index and optical absorption", "method": {"name": "r²SCAN+rVV10 by independent particles, moved to HSE06's gap, without excitons, local fields, phonons or spin–orbit coupling", "program": "dft", "known_error": "In our tests on 54 crystals with direct gaps over 1.2 eV, it missed the refractive index measured below the gap by 3% on average, while Abbe numbers were about a quarter too high, and absorption near the edge was often only half the measured."}, "notes": ["If p, d or f levels of Hg and Te form a band edge, spin–orbit coupling mixes them, which can brighten a weak or forbidden transition, though not one that parity forbids, and can shrink the spread between polarisations.", "The onsets share the error of HSE06's gap. In our tests on 80 compounds of Cu or Ag, HSE06 missed the measured gap by 0.35 eV on average, and was usually too narrow.", "The remaining notes are on the crystal's structure and ground state.", "r²SCAN+rVV10 puts Cu's and Ag's filled d levels too high, so such a compound's gap is typically 0.6 to 1.1 eV too narrow, and can close."], "caution": "Some of these results are doubtful; see the notes after them.", "structure": {"cell": {"a": 8.231, "b": 7.89, "c": 7.065, "beta": 124.13}, "sites": [["Ag", "4b", 0, 0.2003, 0], ["Hg", "2a", 0.4474, 0, 0.4881], ["Si", "2a", 0.9356, 0, 0.4558], ["Te", "2a", 0.3026, 0, 0.7521], ["S", "2a", 0.8252, 0, 0.6646], ["S", "4b", 0.3562, 0.2822, 0.2413]], "relaxed_in": "r²SCAN+rVV10", "starting_structure": "a calculated one from the Open Quantum Materials Database"}, "values": {"refractive_index_at_long_wavelengths": 2.72, "electronic_permittivity": 7.42, "refractive_index_at_589_nm": 3.03, "refractive_index_at_589_nm_by_polarisation": {"along b": 2.83, "at 55° from c": 3.02, "at 21° from a": 3.23}, "birefringence_at_long_wavelengths": 0.171, "birefringence_at_589_nm": 0.395, "abbe_number": null, "onset_of_direct_absorption_at_1_per_μm_eV": 1.62, "onset_above_band_gap_eV": 0.52, "onset_of_direct_absorption_at_10_per_μm_eV": 2.69, "direct_absorption_at_589_nm_per_μm": 4.0, "efficiency_of_an_ideal_solar_cell_0.5_μm_thick_by_direct_absorption_percent": 20.2}, "ground_state": {"method": "r²SCAN+rVV10", "program": "dft", "energy_above_hull_meV_per_atom": 68, "magnetic_order": "none"}, "notes_on_the_results": {"notes": ["Every transition is moved up by 0.58 eV, which makes the least direct gap 1.32 eV, as in HSE06. The band gap in HSE06 is 1.10 eV, and without phonons nothing is absorbed between the two.", "The transition across r²SCAN+rVV10's least direct gap, at Γ, is weak: its Kane energy 2|p|²/m is 0.60 eV, as a mean over polarisations. The first transition at that point whose mean Kane energy is 1 eV or more lies 0.31 eV higher.", "Some polarisation reaches 1 per μm at 1.36 eV, and at 1.87 eV all of them do, a spread of 0.51 eV. The first polarisation lies along b and the last at 3° from c, 90° apart.", "Up to 8 eV, the mean ε₂, smoothed, has peaks of 8.1 at 4.8 eV, 7.6 at 5.8 eV and 7.5 at 6.9 eV.", "Light of 589 nm lies above the direct gap, so the index there is the real part of a complex one, which we haven't tested and which can change fast with the wavelength. The mean index rises by 0.1988 from 656 to 486 nm, for an Abbe number of 10.2, which doesn't count, since the crystal absorbs at or near those wavelengths.", "Sunlight (AM1.5G) offers 44.3 mA/cm² above the band gap of 1.10 eV, of which a film 500 nm thick on a mirror, with no reflection at its front, absorbs 27.8 by direct transitions. With only the radiative loss of a perfect absorber with that gap, a film's efficiency would be 20.2%."]}, "run_times": {"this_property": ["HSE06 single point with band energies (8 atoms, 75 k-points, bands at 3 k-points): 24 s on 16 vCPUs (AMD EPYC).", "r²SCAN+rVV10 single point with independent-particle optics, 2 runs (8 atoms, 175 k-points): 36 s (1 k-point for the optics, 13 empty bands) and 5.8 min (36 empty bands) on 4 vCPUs (AMD EPYC).", "Together these used 32 vCPU-minutes."]}}